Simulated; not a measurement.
{"formula": "GaAlP2", "space_group": "I-42d", "property": "point defect", "of": {"defect": "Si on Ga's site"}, "method": {"name": "HSE06 supercell at one k-point, with the atoms held where r²SCAN left them after a search in PBEsol, and corrected for its size", "program": "VASP 6.6.1, with our DFT code for the band gap and the permittivities, and pydefect 0.10.1 for the correction", "known_error": "Twenty donors' levels were 0.13 eV from measured ones on average, but the eight deeper than 0.1 eV were 0.3 off and the worst 1.2."}, "notes": ["Charges from +1 to −1 were calculated, in a supercell of 48 atoms whose images lie 10.2 Å apart. There, at one mean-value k-point, away from Γ, VASP relaxed eleven defect structures with PBEsol, and then, with r²SCAN, the best at each charge that the defect held. A relaxation stops, often at its first step in the second functional, once it is predicted to gain under 4 meV more in the first or 8 meV in the second, and that gain is counted. One that runs out of steps may have up to 50 meV left. The size correction (after Kumagai and Oba) uses a static permittivity of 10.4.", "Only the nearest neighbours are listed, so longer bonds may be left out.", "A shallow level's depth isn't the hybrid's own, since the model takes its mass and permittivity from the study in r²SCAN.", "The remaining notes are on the crystal's structure and ground state.", "The gap in r²SCAN is typically 20 to 30% too narrow, by our tests."], "caution": "Some of these results are doubtful; see the notes after them.", "structure": {"cell": {"a": 5.465, "c": 10.935}, "sites": [["Ga", "4a", 0, 0, 0], ["Al", "4b", 0, 0, 0.5], ["P", "8d", 0.2496, 0.25, 0.125]], "relaxed_in": "r²SCAN", "starting_structure": "a calculated one from the Alexandria database"}, "values": {"host_band_gap_eV": 2.28, "stable_charges": [1, 0], "transition_levels": [{"charges": "+1/0", "above_valence_band_eV": 2.24, "below_conduction_band_eV": 0.05, "kind": "shallow donor"}]}, "ground_state": {"method": "r²SCAN", "program": "our DFT code", "energy_above_hull_meV_per_atom": 4, "magnetic_order": "none"}, "notes_on_the_results": {"notes": ["VASP then ran HSE06 on three of the defect's structures and on the perfect cell, with the atoms held. Those are the states that were stable in r²SCAN or might become so, and the hybrid hasn't tested any other charge. The valence-band top is the perfect cell's highest level, moved by r²SCAN's step from its k-point to the true top, and the gap of 2.3 eV is HSE06's by our DFT code.", "As the Fermi level rises through the gap, the defect's charge goes from +1 to 0. (+1/0) is shallow: no deeper state of its electron was found, and a hydrogen-like model with a calculated band mass of 0.36 free-electron masses binds it by roughly 0.046 eV. No negative state was found to be stable in the gap (though the crossing (+1/−1) lies only 0.16 eV inside the conduction band).", "Counting from the valence-band top, the study from r²SCAN's energies, in the same gap, has (+1/0) shallow, about 0.046 eV from the conduction-band bottom by a hydrogen-like model.", "At a charge of +1, it has 4 P at 2.28 Å, where Ga had 4 P at 2.37 Å.", "In HSE06 some of the charge is in a band at a charge of 0, so that state is left out.", "These further numbers aren't settled. A state at a charge of 0 isn't counted, since some of the charge is in a band. If it is counted, then by HSE06's own states, at +1, 0 and −1, (+1/0) lies 0.13 eV below the conduction-band bottom. The energy of so spread an electron depends on the cell. At its one k-point, the perfect crystal's lowest empty level lies 0.30 eV above the conduction-band bottom, and the electron gains up to 0.13 eV by exchange with itself.", "Another form of this crystal is 1 meV per atom lower, so this one may be unstable to a distortion that this supercell can't hold."]}, "run_times": {"this_property": ["Our DFT code, r²SCAN single point (8 atoms, 75 k-points): 6 s on 4 vCPUs (AMD EPYC).", "Our DFT code, HSE06 single point with band energies (8 atoms, 75 k-points, bands at 3 k-points): 28 s on 16 vCPUs (AMD EPYC).", "Our DFT code, r²SCAN single point with band energies (8 atoms, 147 k-points, bands at 4 k-points): 9 s on 4 vCPUs (AMD EPYC).", "Our DFT code, r²SCAN DFPT Γ-point phonons, permittivity and Born charges with their ground state (8 atoms, 5×5×5 k-mesh, further k-points of its own for the field's response): 27 s on 16 vCPUs (AMD EPYC).", "pydefect, finite-size charge corrections, 12 runs: 2 s each on 4 vCPUs (AMD EPYC), summing to 24 s.", "Its runs, timed or not, include those on the perfect crystal, and the semilocal search for the defect's structures."]}}